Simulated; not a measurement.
{"formula": "HgCd3S4", "space_group": "P-43m", "property": "Seebeck coefficient against doping and temperature", "of": {"carriers": "holes"}, "method": {"name": "Boltzmann equation at a constant relaxation time, on HSE06's bands with spin–orbit coupling, as our own script fitted them to its levels and r²SCAN's", "program": "The DFT code and BoltzTraP2 26.3.1"}, "notes": ["BoltzTraP2 interpolated the bands from 116 k-points that symmetry leaves distinct, and misses further points near the edges by about 2 meV.", "Each mass is that of one parabolic band with as many holes and the same conductivity or Seebeck coefficient.", "While one sign of carrier conducts, the coefficient depends on how the relaxation time changes with energy, and not on its length. The second set of values has scattering in proportion to the density of states, which in doped crystals missed measurements by more, nearly always falling short, and sometimes had the wrong sign.", "Doping only moves the Fermi level in the static crystal's bands, which is crude at 10²¹ per cm³. Phonon drag and polarons are left out, and whether the crystal can be so doped or so heated isn't calculated.", "The remaining notes are on the crystal's structure and ground state.", "Without spin–orbit coupling, a narrow gap in r²SCAN+rVV10 of a compound of Sb, Te, Hg or Tl can be too wide as well as too narrow."], "caution": "Some of these results are doubtful; see the notes after them.", "structure": {"cell": {"a": 5.861}, "sites": [["Hg", "1a", 0, 0, 0], ["Cd", "3c", 0, 0.5, 0.5], ["S", "4e", 0.2518, 0.2518, 0.2518]], "relaxed_in": "r²SCAN+rVV10", "starting_structure": "a calculated one from the Alexandria database"}, "values": {"net_doping_per_cm3": [1e+18, 1e+19, 1e+20, 1e+21], "seebeck_coefficient_microvolt_per_K": {"300 K": [581, 384, 198, 61], "600 K": [676, 478, 283, 113], "900 K": [730, 532, 335, 154]}, "seebeck_coefficient_with_scattering_by_density_of_states_microvolt_per_K": {"300 K": [507, 313, 146, 39], "600 K": [617, 420, 230, 77], "900 K": [674, 476, 282, 109]}, "conductivity_over_relaxation_time_1e18_per_ohm_m_s": {"300 K": [0.035, 0.35, 3.5, 34], "600 K": [0.034, 0.34, 3.4, 33], "900 K": [0.033, 0.33, 3.3, 32]}, "undoped_seebeck_coefficient_microvolt_per_K": {"900 K": -581}, "undoped_seebeck_coefficient_with_scattering_by_density_of_states_microvolt_per_K": {"900 K": -898}, "undoped_conductivity_over_relaxation_time_1e18_per_ohm_m_s": {"900 K": 0.00025}, "undoped_carriers_of_each_sign_per_cm3": {"900 K": 1300000000000000.0}, "fermi_level_below_the_valence_band_top_eV": {"300 K": [-0.1, -0.04, 0.03, 0.18], "600 K": [-0.27, -0.15, -0.02, 0.17], "900 K": [-0.45, -0.28, -0.09, 0.14]}, "conductivity_mass_in_electron_masses": {"300 K": [0.81, 0.81, 0.81, 0.84], "600 K": [0.83, 0.83, 0.83, 0.85], "900 K": [0.84, 0.84, 0.85, 0.87]}, "seebeck_mass_in_electron_masses": {"300 K": [2.0, 2.0, 2.0, 2.1], "600 K": [2.1, 2.1, 2.1, 2.1], "900 K": [2.1, 2.1, 2.1, 2.1]}, "highest_power_factor_over_relaxation_time_1e10_W_per_m_K2_s": {"300 K": 15, "600 K": 43, "900 K": 77}, "doping_at_that_power_factor_per_cm3": {"300 K": 3e+20, "600 K": 7e+20, "900 K": 1e+21}, "seebeck_coefficient_at_that_power_factor_microvolt_per_K": {"300 K": 128, "600 K": 132, "900 K": 154}, "gap_of_these_bands_eV": 1.65}, "ground_state": {"method": "r²SCAN+rVV10", "program": "dft", "energy_above_hull_meV_per_atom": 15, "magnetic_order": "none"}, "notes_on_the_results": {"notes": ["The bands are r²SCAN's, corrected by a fit to HSE06's own levels at 34 k-points. Near the edges the fit misses a point that is left out of it by about 6 meV, on average.", "The bands have a gap of 1.65 eV, against a gap of 1.08 eV in r²SCAN with spin–orbit coupling.", "Within 0.3 eV of their top, the valence bands have maxima at Γ (one valley, shared by 2 bands) and at Γ (one valley, 0.04 eV lower).", "The undoped values hang on the gap, and the coefficient above all on the assumption that electrons and holes have the same relaxation time. At 900 K they hold only for a perfect crystal, since a real one's defects can outnumber so few carriers. At 900 K the coefficient can be tens of μV/K off, since the sums count no state over 18 kT from the Fermi level. At 300 and 600 K the gap is too wide for the sums to give them.", "The highest power factor is sought among the dopings of 10¹⁷ to 10²¹ per cm³ that give the coefficient the carriers' own sign, and leave the Fermi level within 0.5 eV of the gap. At 900 K it is still rising at one of those limits."], "on_the_method": {"known_error": "In our only tests with gaps over 1 eV in r²SCAN, on three oxides and TiCoSb, whose gaps reach 2.2 eV, it fell short of all 14 measured coefficients, typically by a third."}}, "run_times": {"this_property": ["r²SCAN single point, 2 runs (8 atoms): 5 s (54 k-points) and 10 s (256 k-points) on 4 vCPUs (AMD EPYC).", "r²SCAN single point with band energies, 2 runs (8 atoms, 54 k-points): 7 s (bands at 2 k-points) and 8 s (bands at 19 k-points) on 4 vCPUs (AMD EPYC).", "r²SCAN+SOC single point with band energies, 3 runs (8 atoms, 54 k-points): from 14 s (bands at 19 k-points) to 22 s (bands at 62 k-points) on 16 vCPUs (AMD EPYC), summing to 52 s.", "r²SCAN+SOC single point with band energies, 2 runs (8 atoms, 54 k-points): 22 s (bands at 11 k-points) and 23 s (bands at 4 k-points) on 4 vCPUs (AMD EPYC).", "Gaussian-process model of a hybrid's correction to the bands, 3 runs: 1 s each on 4 vCPUs (AMD EPYC), summing to 3 s.", "HSE06+SOC single point with band energies, 2 runs (8 atoms, 3×3×3 k-mesh, light settings): 2.4 min (bands at 12 k-points) and 3.3 min (bands at 18 k-points) on 16 vCPUs (AMD EPYC).", "BoltzTraP2, band interpolation and Boltzmann transport (8 atoms, 18 bands, 116 irreducible k-points): 9 s on 4 vCPUs (AMD EPYC).", "BoltzTraP2, band interpolation and search for valleys (8 atoms, 18 bands, 116 irreducible k-points): 5 s on 4 vCPUs (AMD EPYC).", "Together these used 1.8 vCPU-hours."]}}